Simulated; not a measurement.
{"formula": "Tb2SnS5", "space_group": "Pbam", "property": "phonon spectrum", "method": {"name": "harmonic phonons by finite displacements in r²SCAN", "program": "Our DFT code for the forces and phonopy 4.13 for the interpolation, with our own scripts for the force constants and sums", "known_error": "In our tests of r²SCAN on insulators without moments, the highest optical frequency at Γ, without any longitudinal shift, was typically 1.3% from the measured one (91 crystals) and the entropy at 298 K 1.2% (62), with nine in ten within about 6 and 4%, but one soft polar mode was 30% too low."}, "notes": ["The force constants are from frozen waves at 8 distinct wavevectors, on a superlattice that is at least 7 Å across.", "The LO–TO splitting is from Born charges and ε∞ found by perturbation theory in our DFT code with r²SCAN.", "The optical frequencies at Γ are without the shift of the longitudinal modes.", "On a superlattice under 10 Å across the displacements may be off by 5% or more, since it has few of the long waves on which they rest.", "The sums over the modes are given whether or not the crystal survives to each temperature, and leave out anharmonicity and thermal expansion.", "The sums also lack the part of the 4f electrons that are held in the core.", "An instability between the calculated wavevectors could be missed, as could a weak one to a uniform strain.", "The Debye temperature is that of a Debye spectrum with the same mean frequency, and can lie far from the usual one, which rests on the sound waves.", "The dispersion's lines are in the reciprocal axes of the conventional cell, and run from Γ up to the wave that doubles the primitive cell. A point with * is interpolated, which is least sure for the lowest branches, and can make a real mode imaginary. At ζ = 0 the longitudinal modes have their shift for that direction. On a superlattice under 10 Å across, a low mode with * can be off by half or more, as one was in our test of HfVGe.", "Wavevectors q are in the reciprocal axes of the conventional cell.", "Our tests of these vibrations against measurement had no crystal with a partly filled 4f shell in the core.", "The values leave out spin–orbit coupling.", "The remaining notes are on the crystal's structure and ground state.", "Tb is calculated as trivalent, with its 4f electrons held in the core, so their moment and levels are left out. Its PAW file is pslibrary's, regenerated with an added f projector that was set by agreement with VASP.", "The ground state's values with spin–orbit coupling are our DFT code's without it, plus the changes that VASP finds in r²SCAN, since our DFT code can't add it with our PAW files that hold 4f electrons in the core."], "caution": "The crystal's structure or ground state is in some doubt; see the notes after the results.", "structure": {"cell": {"a": 7.758, "b": 11.346, "c": 3.809}, "sites": [["Tb", "4g", 0.0277, 0.3268, 0], ["Sn", "2b", 0, 0, 0.5], ["S", "2d", 0, 0.5, 0.5], ["S", "4g", 0.1686, 0.0964, 0], ["S", "4h", 0.1765, 0.806, 0.5]], "relaxed_in": "r²SCAN", "starting_structure": "a measured one from the Crystallography Open Database"}, "values": {"has_imaginary_modes": false, "highest_frequency_cm-1": 349, "optical_frequencies_at_gamma_cm-1": [59, 67, 67, 70, 79, 79, 81, 93, 103, 107, 109, 127, 131, 134, 135, 152, 161, 175, 176, 179, 181, 192, 199, 206, 228, 231, 233, 237, 244, 250, 250, 253, 254, 254, 280, 281, 284, 286, 288, 296, 300, 324, 328, 335, 347], "highest_longitudinal_frequency_at_gamma_cm-1": 349, "frequencies_at_zone_boundary_cm-1": {"q = (0, 1/2, 0)": [37, 37, 43, 43, 73, 73, 78, 78, 84, 84, 91, 91, 97, 97, 113, 113, 150, 150, 160, 160, 175, 175, 180, 180, 191, 191, 231, 231, 241, 241, 244, 244, 246, 246, 254, 254, 273, 273, 284, 284, 293, 293, 299, 299, 332, 332, 346, 346], "q = (1/2, 0, 0)": [49, 49, 52, 52, 70, 70, 79, 79, 86, 86, 87, 87, 94, 94, 132, 132, 142, 142, 163, 163, 176, 176, 177, 177, 187, 187, 218, 218, 235, 235, 239, 239, 259, 259, 270, 270, 270, 270, 277, 277, 287, 287, 313, 313, 321, 321, 341, 341], "q = (1/2, 1/2, 0)": [60, 60, 62, 62, 69, 69, 71, 71, 83, 83, 91, 91, 102, 102, 107, 107, 156, 156, 161, 161, 175, 175, 178, 178, 180, 180, 216, 216, 239, 239, 247, 247, 252, 252, 270, 270, 275, 275, 277, 277, 278, 278, 317, 317, 323, 323, 340, 340], "q = (0, 0, 1/2)": [60, 71, 73, 78, 79, 81, 86, 91, 93, 95, 102, 108, 120, 141, 145, 155, 164, 169, 171, 174, 187, 201, 201, 202, 204, 206, 221, 224, 226, 230, 234, 248, 251, 260, 263, 266, 275, 279, 284, 288, 297, 297, 305, 314, 317, 325, 335, 340], "q = (0, 1/2, 1/2)": [63, 63, 78, 78, 79, 79, 92, 92, 96, 96, 105, 105, 121, 121, 156, 156, 168, 168, 171, 171, 193, 193, 205, 205, 207, 207, 225, 225, 227, 227, 234, 234, 258, 258, 268, 268, 276, 276, 285, 285, 298, 298, 309, 309, 322, 322, 338, 338], "q = (1/2, 1/2, 1/2)": [65, 65, 73, 73, 82, 82, 91, 91, 98, 98, 107, 107, 123, 123, 154, 154, 160, 160, 173, 173, 186, 186, 218, 218, 220, 220, 221, 221, 239, 239, 241, 241, 241, 241, 260, 260, 260, 260, 283, 283, 314, 314, 316, 316, 316, 316, 333, 333], "q = (1/2, 0, 1/2)": [65, 65, 73, 73, 83, 83, 92, 92, 96, 96, 100, 100, 132, 132, 155, 155, 157, 157, 172, 172, 188, 188, 218, 218, 219, 219, 220, 220, 230, 230, 240, 240, 248, 248, 260, 260, 261, 261, 284, 284, 314, 314, 315, 315, 317, 317, 334, 334]}, "dispersion_cm-1": {"(ζ, 0, 0)": {"ζ = 0": [0, 0, 0, 59, 67, 68, 70, 79, 79, 81, 93, 107, 107, 109, 127, 131, 134, 141, 161, 175, 176, 178, 179, 181, 192, 199, 206, 228, 231, 237, 241, 244, 250, 253, 254, 254, 280, 281, 284, 285, 286, 289, 300, 303, 324, 328, 335, 349], "ζ = 1/4*": [28, 29, 49, 58, 65, 67, 72, 78, 81, 82, 92, 95, 100, 110, 128, 132, 136, 146, 160, 170, 175, 176, 178, 180, 190, 190, 213, 224, 230, 240, 240, 243, 247, 259, 261, 263, 272, 279, 279, 284, 286, 288, 307, 309, 319, 331, 334, 347], "ζ = 1/2": [49, 49, 52, 52, 70, 70, 79, 79, 86, 86, 87, 87, 94, 94, 132, 132, 142, 142, 163, 163, 176, 176, 177, 177, 187, 187, 218, 218, 235, 235, 239, 239, 259, 259, 270, 270, 270, 270, 277, 277, 287, 287, 313, 313, 321, 321, 341, 341]}, "(0, ζ, 0)": {"ζ = 0": [0, 0, 0, 59, 67, 67, 71, 79, 79, 81, 93, 103, 107, 109, 127, 132, 134, 135, 152, 161, 175, 176, 179, 181, 192, 199, 227, 231, 233, 237, 244, 250, 250, 253, 254, 254, 265, 280, 281, 286, 289, 296, 298, 300, 328, 335, 345, 347], "ζ = 1/4*": [20, 23, 37, 54, 60, 74, 76, 76, 80, 86, 93, 94, 109, 109, 112, 115, 143, 148, 156, 160, 175, 176, 179, 181, 191, 196, 228, 232, 235, 238, 245, 248, 249, 251, 254, 254, 268, 278, 282, 285, 290, 297, 297, 300, 329, 334, 345, 347], "ζ = 1/2": [37, 37, 43, 43, 73, 73, 78, 78, 84, 84, 91, 91, 97, 97, 113, 113, 150, 150, 160, 160, 175, 175, 180, 180, 191, 191, 231, 231, 241, 241, 244, 244, 246, 246, 254, 254, 273, 273, 284, 284, 293, 293, 299, 299, 332, 332, 346, 346]}, "(0, 0, ζ)": {"ζ = 0": [0, 0, 0, 59, 67, 67, 70, 79, 79, 81, 93, 103, 107, 109, 127, 131, 134, 135, 152, 161, 176, 179, 181, 192, 199, 204, 206, 228, 231, 233, 237, 244, 250, 253, 254, 254, 278, 280, 284, 286, 289, 296, 300, 320, 324, 328, 335, 347], "ζ = 1/4*": [53, 59, 62, 67, 73, 90, 90, 92, 100, 103, 109, 110, 116, 116, 128, 134, 139, 145, 155, 159, 189, 194, 195, 196, 205, 208, 218, 221, 221, 237, 240, 243, 249, 250, 258, 263, 283, 284, 288, 290, 292, 303, 308, 309, 314, 318, 330, 339], "ζ = 1/2": [60, 71, 73, 78, 79, 81, 86, 91, 93, 95, 102, 108, 120, 141, 145, 155, 164, 169, 171, 174, 187, 201, 201, 202, 204, 206, 221, 224, 226, 230, 234, 248, 251, 260, 263, 266, 275, 279, 284, 288, 297, 297, 305, 314, 317, 325, 335, 340]}}, "density_of_states": {"bin_width_cm-1": 20, "percent_of_modes": [0, 0, 2, 9, 10, 6, 4, 6, 4, 8, 6, 8, 8, 7, 7, 8, 5, 1]}, "mean_frequency_cm-1": 194, "mean_frequency_by_element_cm-1": {"Tb": 104, "Sn": 138, "S": 242}, "debye_temperature_of_the_mean_frequency_K": 373, "widest_gap_cm-1": 0, "zero_point_energy_meV_per_atom": 36.1, "vibrational_free_energy_meV_per_atom": {"50 K": 36, "100 K": 32, "200 K": 16, "298 K": -11, "600 K": -137, "1000 K": -361}, "vibrational_entropy_J_per_K_mol_atoms": {"50 K": 3.0, "100 K": 9.7, "200 K": 22.0, "298 K": 30.8, "600 K": 47.4, "1000 K": 60.0}, "isochoric_heat_capacity_J_per_K_mol_atoms": {"50 K": 6.0, "100 K": 13.9, "200 K": 20.8, "298 K": 22.9, "600 K": 24.4, "1000 K": 24.8}, "isochoric_specific_heat_at_298_K_J_per_g_K": 0.307, "mean_on_site_force_constant_N_per_m": {"Tb": 120, "Sn": 170, "S": 118}, "rms_displacement_along_one_axis_at_298_K_Å": {"Tb": 0.082, "Sn": 0.079, "S": 0.082}, "rms_displacement_along_one_axis_at_0_K_Å": {"Tb": 0.035, "Sn": 0.036, "S": 0.05}, "rms_displacement_by_axis_at_298_K_Å": {"Tb": {"a": 0.095, "b": 0.078, "c": 0.072}, "Sn": {"a": 0.09, "b": 0.076, "c": 0.071}, "S": {"a": 0.085, "b": 0.081, "c": 0.081}}}, "ground_state": {"method": "r²SCAN", "program": "our DFT code", "energy_above_hull_meV_per_atom": 8, "magnetic_order_without_4f_moments": "none"}, "notes_on_the_results": {"notes": ["The zone's boundary is listed only where a wave doubles the cell. The softest mode there has 63% of its kinetic energy on Tb, 20% on S and 16% on Sn, and moves the atoms mostly along a. Tb moves furthest.", "The spectrum has no gap wider than 6 cm⁻¹.", "The remaining notes are on the crystal's structure and ground state.", "In r²SCAN, a gap as narrow as this crystal's is often half the real one, or less."]}, "run_times": {"this_property": ["Our DFT code, r²SCAN single point, 74 runs: from 13 s (16 atoms, 192 k-points) to 65 s (32 atoms, 96 k-points) on 16 vCPUs (AMD EPYC), summing to 54 min.", "Our DFT code, r²SCAN DFPT permittivity and Born charges with their ground state (16 atoms, 120 k-points, 672-point k-mesh for the field's response in a reduced basis): 5.5 min on 16 vCPUs (AMD EPYC).", "phonopy, phonon spectrum and thermal properties from given force constants (16 atoms): 3 s on 4 vCPUs (AMD EPYC).", "phonopy, phonon density of states from given force constants (16 atoms): 3 s on 4 vCPUs (AMD EPYC).", "phonopy, phonon dispersion from given force constants (16 atoms): 2 s on 4 vCPUs (AMD EPYC).", "Together these used 16 vCPU-hours."]}}